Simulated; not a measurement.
{"formula": "Ba8Pd2Cu", "space_group": "C2/m", "property": "relaxed structure and formation energy", "method": {"name": "r²SCAN+rVV10", "program": "dft", "known_error": "On crystals of molecules or chains in our tests, it missed measured formation enthalpies by 0.07 eV per atom and volumes by 3% on average. Its competing phases and elements may have used any of our builds. Put on one zero, their energies agreed within 0.13 meV per atom in nine of ten, but about one magnetic run in fifty ended in another state."}, "notes": ["A learned potential took the relaxation's first steps, and DFT finished it. No distortion of lower symmetry was looked for, except any that an order of spins or orbitals brings, so the crystal may be unstable against one.", "The hull is built from a list of measured and predicted phases of these elements, in the same method. Most of those were relaxed by a learned potential and then loosely by DFT, which in a few left the potential's cell as it was.", "In our tests the cohesive energies of 22 transition metals missed by 0.4 eV per atom on average, and a compound carries its elements' errors in proportion.", "The states at the Fermi level are averaged over about 0.1 eV.", "A label such as Ba1 counts that element's sites, in the structure's order.", "The formation energy is relative to bcc Ba, fcc Pd (ferromagnetic in r²SCAN+rVV10, unlike the real metal; the moments lower that metal by about 10 meV per Pd atom) and fcc Cu.", "Our list of phases has no other structure of this formula, so none was compared.", "r²SCAN+rVV10 can give a metal moments that are too large, or that the real one lacks, and can choose the wrong order."], "caution": "Some of these results are doubtful; see the notes after them.", "values": {"formation_energy_eV_per_atom": -0.161, "energy_above_hull_meV_per_atom": 78, "cohesive_energy_eV_per_atom": 2.96, "band_gap_eV": 0.0, "states_at_fermi_level_per_eV_per_atom": 0.61, "unenhanced_sommerfeld_coefficient_mJ_per_K2_per_mol_of_atoms": 1.43, "density_g_per_cm3": 4.3, "volume_Å3_per_atom": 48.24, "magnetic_order": "ferromagnetic", "kind_of_order_is_decided_in_this_method": true, "net_moment_μB_per_formula_unit": 0.4, "dimensions_of_bonding": 1, "is_polar": false, "nearest_neighbours_Å": {"Pd–Pd": 2.83, "Ba–Cu": 3.08, "Ba–Pd": 3.1}, "neighbours": {"Ba1": "1 Pd at 3.25 Å and 1 Cu at 3.32 Å (Pd–Ba–Cu 78°)", "Ba2": "1 Pd at 3.10 Å", "Ba3": "1 Cu at 3.08 Å and 2 Pd at 3.21 and 3.29 Å", "Pd": "1 Pd at 2.83 Å and 6 Ba at 3.10 to 3.29 Å", "Cu": "6 Ba (4 at 3.08 and 2 at 3.32 Å) [octahedron, angles 83 to 97°]"}, "lowest_mixture_of_other_formulas": [{"formula": "Ba10Pd3", "space_group": "C2", "share_of_atoms": 0.591, "formation_energy_eV_per_atom": -0.3, "structure_is_from": "our own calculations"}, {"formula": "Ba4Pd", "space_group": "C2/c", "share_of_atoms": 0.227, "formation_energy_eV_per_atom": -0.261, "structure_is_by_analogy": true}, {"formula": "BaCu", "space_group": "P6_3/mmc", "share_of_atoms": 0.182, "formation_energy_eV_per_atom": -0.016, "structure_is_from": "the Materials Project"}], "energy_above_that_mixture_meV_per_atom": 78}, "structure": {"cell": {"a": 14.893, "b": 8.39, "c": 8.51, "beta": 93.52}, "sites": [["Ba", "4i", 0.2095, 0, 0.8861], ["Ba", "4i", 0.2774, 0, 0.4042], ["Ba", "8j", 0.0292, 0.2472, 0.2659], ["Pd", "4i", 0.0922, 0, 0.5516], ["Cu", "2a", 0, 0, 0]], "relaxed_in": "r²SCAN+rVV10", "before_relaxation": {"source": "a calculated one from the Alexandria database", "space_group": "C2/m", "cell": {"a": 15.27, "b": 8.414, "c": 8.641, "beta": 90.24}, "sites": [["Ba", "4i", 0.201, 0, 0.8754], ["Ba", "4i", 0.2839, 0, 0.3935], ["Ba", "8j", 0.0375, 0.2435, 0.2681], ["Pd", "4i", 0.0945, 0, 0.5479], ["Cu", "2a", 0, 0, 0]]}}, "notes_on_the_results": {"notes": ["The strongest bonds, judged by their lengths, form chains, and the shortest contact between those is Ba–Ba at 4.24 Å.", "The Ba–Ba contact of 4.24 Å isn't counted as a bond, but is at most 5% longer than the bonds in Ba metal, so the crystal's bonding may well be three-dimensional after all."]}, "run_times": {"relaxation_and_ground_state": ["The learned potential PET-MAD, first guess at the structure, which DFT may not use (11 atoms): 14 s on 4 vCPUs (AMD EPYC).", "r²SCAN+rVV10 single point (11 atoms, 18 k-points, spin-polarised): 33 s on 4 vCPUs (AMD EPYC).", "r²SCAN+rVV10 single point, 9 runs (light settings): from 12 s (11 atoms, 90 k-points) to 1.9 min (22 atoms, 48 k-points, spin-polarised) on 16 vCPUs, summing to 6.7 min.", "r²SCAN+rVV10 relaxation, 4 runs (11 atoms): from 16 s (180 k-points, 2 steps) to 68 s (90 k-points, spin-polarised, 7 steps) on 16 vCPUs (AMD EPYC), summing to 2.7 min.", "r²SCAN+rVV10 single point with band energies (11 atoms, 180 k-points, bands at 149 k-points, spin-polarised): 67 s on 16 vCPUs (AMD EPYC).", "Together these used 2.8 vCPU-hours."]}}